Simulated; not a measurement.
{"formula": "CaAg2SiTe4", "space_group": "I-42m", "property": "orbital make-up of the electronic states", "method": {"name": "r²SCAN+rVV10, with Löwdin's projections of the states", "program": "our DFT code", "known_error": "In our tests on 61 crystals, our DFT code and VASP agreed within 0.05 eV on a centre and 1 point on a share nine times in ten, but another choice of orbitals often changes a share by 10 to 60% of itself, and typically moves a centre by 0.1 eV, or by 0.3 for an early metal's d and 0.7 for a metal's p."}, "notes": ["Our DFT code projects the states on free atoms' orbitals, made orthogonal by Löwdin's method, and our own script averages over energy, so counts and shares are approximate.", "A shell's centre is the mean energy of the middle 80% of its filled states, over all its element's atoms, and its marks are the means around their 10% and 90% points. Its count includes its share of the bonds, so a formally empty shell has one too.", "Energies are from the valence-band top, and states are counted down to −12 eV, or −17 for Si 3p, Te 5s and Te 5p. A shell may have gaps between its marks, so its centre is a mean and needn't be a level. Weight in a distant band can pull a mark far out, and the centre too.", "The shares of the highest filled and the lowest empty state are means over any states that are degenerate with them. Those within 0.3 eV can differ, since a flatter band nearby can outweigh that state.", "The rest of the states lies in shells that aren't named, such as most elements' outer s, or in no orbital, as between the atoms. Most metals' empty p shells aren't projected on, so their neighbours' counts and shares take in part of that weight.", "The empty d shell of Ca is projected on for the shares, and not for the counts.", "The d shell of Ca is wide enough to take in part of the neighbours' states, so its weight in the filled states can be too high.", "These states are calculated without spin–orbit coupling, which would split Te 5p.", "The remaining notes are on the crystal's structure and ground state.", "r²SCAN+rVV10 puts Cu's and Ag's filled d levels too high, so such a compound's gap is typically 0.6 to 1.1 eV too narrow, and can close."], "values": {"filled_shells": {"Ag 4d": {"electrons_per_atom": 9.9, "centre_eV": -3.86, "lower_mark_eV": -4.6, "upper_mark_eV": -2.2}, "Si 3p": {"electrons_per_atom": 2.5, "centre_eV": null, "lower_mark_eV": null, "upper_mark_eV": -2.2}, "Te 5s": {"electrons_per_atom": 1.8, "centre_eV": -11.11, "lower_mark_eV": -12.4, "upper_mark_eV": -7.0}, "Te 5p": {"electrons_per_atom": 4.7, "centre_eV": -2.49, "lower_mark_eV": -5.0, "upper_mark_eV": -0.6}}, "shares_within_0.3_eV_of_the_valence_band_top_percent": {"Te 5p": 75, "Ag 4d": 15, "Ca 3d": 3, "Te 5s": 2, "Si 3p": 1, "the rest": 4}, "shares_within_0.3_eV_of_the_conduction_band_bottom_percent": {"Te 5p": 38, "Ca 3d": 21, "Te 5s": 3, "Ag 4d": 2, "Si 3p": 2, "the rest": 33}, "shares_of_the_highest_filled_state_percent": {"Te 5p": 77, "Ag 4d": 15, "Te 5s": 2, "Si 3p": 2, "Ca 3d": 2, "the rest": 2}, "shares_of_the_lowest_empty_state_percent": {"Te 5p": 37, "Ca 3d": 30, "Ag 4d": 4, "the rest": 29}}, "structure": {"cell": {"a": 6.788, "c": 11.22}, "sites": [["Ag", "4d", 0, 0.5, 0.25], ["Ca", "2a", 0, 0, 0], ["Si", "2b", 0, 0, 0.5], ["Te", "8i", 0.2137, 0.2137, 0.3707]], "relaxed_in": "r²SCAN+rVV10", "starting_structure": "a calculated one from the Alexandria database"}, "ground_state": {"method": "r²SCAN+rVV10", "program": "our DFT code", "energy_above_hull_meV_per_atom": 83, "magnetic_order": "none"}, "notes_on_the_results": {"notes": ["Part of Si 3p lies far down, among the s bands, which pull its lower mark down to −11.2 eV, and can pull its centre too, which comes out at −5.21 eV, so neither is given as a value."]}, "run_times": {"this_property": ["Our DFT code, r²SCAN+rVV10 single point with density of states, 2 runs (8 atoms, 5×5×5 k-mesh, 10×10×10 k-mesh for the density of states): 31 to 38 s each on 16 vCPUs (AMD EPYC).", "Of these, the runs added for the analysis of the shells (methods run: r²SCAN+rVV10) used 10 vCPU-minutes.", "Of these, the runs added for the analysis of the band edges (methods run: r²SCAN+rVV10) used 8.3 vCPU-minutes.", "A calculation may also rest on runs that weren't added for it."]}}